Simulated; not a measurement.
{"formula": "CaSnO3", "space_group": "Pnma", "property": "formation and cohesive energy", "units": {"formation energy": "eV per atom", "cohesive energy": "eV per atom"}, "notes": ["The measured volume is a single paper's, mostly at room temperature, and other papers' can differ from it by 1 or 2%.", "These energies are for 0 K, without zero-point motion, and without spin–orbit coupling unless their method names it.", "The starting structure is a measured one from the Crystallography Open Database, with 20 atoms in the primitive cell.", "A method without structure_from relaxed the crystal itself. Its time sums all of its runs on this crystal, with any search of magnetic orders. A method with structure_from starts from that ground state, whose runs its time leaves out, and so does one with relaxed_again_from, which then relaxes the crystal by its own method. Runs on elements and free atoms, which many crystals share, are mostly left out too. Machines differ, so like runs' times can differ severalfold. K-points are counted before symmetry."], "calculated": {"the local density approximation": [{"method": "LDA", "program": "our DFT code", "notes": ["Its PAW files were made for PBE, and in tests two programs' LDA formation energies typically differed by 0.01 eV per atom, and by 0.02 in oxides."], "values": {"formation energy": -2.61}, "volume_above_measured_percent": -3.7, "vCPU_hours": 0.099, "longest_run": "Our DFT code, LDA single point (20 atoms, 36 k-points, spin-polarised): 29 s on 4 vCPUs (Intel Xeon)"}], "GGAs": [{"method": "BLYP", "program": "our DFT code", "values": {"formation energy": -2.248}, "volume_above_measured_percent": 6.1, "vCPU_hours": 0.12, "longest_run": "Our DFT code, BLYP single point (20 atoms, 36 k-points, spin-polarised): 26 s on 4 vCPUs (Intel Xeon)"}, {"method": "PBE", "program": "our DFT code", "values": {"formation energy": -2.224}, "volume_above_measured_percent": 3.1, "vCPU_hours": 0.13, "longest_run": "Our DFT code, PBE single point (20 atoms, 150 k-points): 27 s on 4 vCPUs (Intel Xeon)"}, {"method": "PBEsol", "program": "our DFT code", "values": {"formation energy": -2.34}, "volume_above_measured_percent": -0.6, "vCPU_hours": 0.13, "longest_run": "Our DFT code, PBEsol single point with band energies (20 atoms, 36 k-points, bands at 71 k-points): 45 s on 4 vCPUs (Intel Xeon)"}, {"method": "revPBE", "program": "our DFT code", "values": {"formation energy": -2.058}, "volume_above_measured_percent": 5.3, "vCPU_hours": 0.12, "longest_run": "Our DFT code, revPBE single point (20 atoms, 36 k-points, spin-polarised): 31 s on 4 vCPUs (Intel Xeon)"}, {"method": "RPBE", "program": "our DFT code", "values": {"formation energy": -2.04}, "volume_above_measured_percent": 6.1, "vCPU_hours": 0.12, "longest_run": "Our DFT code, RPBE single point (20 atoms, 36 k-points, spin-polarised): 31 s on 4 vCPUs (Intel Xeon)"}], "GGAs with dispersion forces": [{"method": "BEEF-vdW", "program": "VASP 6.6.1", "values": {"formation energy": -2.274}, "volume_above_measured_percent": 4.0}, {"method": "optB86b-vdW", "program": "VASP 6.6.1", "values": {"formation energy": -2.452}, "volume_above_measured_percent": 0.7}, {"method": "optB88-vdW", "program": "VASP 6.6.1", "values": {"formation energy": -2.509}, "volume_above_measured_percent": 1.5}, {"method": "PBE+D3", "program": "our DFT code", "values": {"formation energy": -2.348}, "volume_above_measured_percent": 0.9, "vCPU_hours": 0.12, "longest_run": "Our DFT code, PBE+D3 single point with band energies (20 atoms, 36 k-points, bands at 71 k-points): 28 s on 4 vCPUs (Intel Xeon)"}, {"method": "rev-vdW-DF2", "program": "VASP 6.6.1", "values": {"formation energy": -2.43}, "volume_above_measured_percent": 0.9}, {"method": "revPBE+D3", "program": "our DFT code", "values": {"formation energy": -2.297}, "volume_above_measured_percent": 1.0, "vCPU_hours": 0.1, "longest_run": "Our DFT code, revPBE+D3 single point (20 atoms, 36 k-points, spin-polarised): 29 s on 4 vCPUs (Intel Xeon)"}, {"method": "rVV10", "program": "VASP 6.6.1", "values": {"formation energy": -2.436}, "volume_above_measured_percent": 3.7}, {"method": "vdW-DF-cx", "program": "VASP 6.6.1", "values": {"formation energy": -2.405}, "volume_above_measured_percent": -0.1}, {"method": "vdW-DF2", "program": "VASP 6.6.1", "values": {"formation energy": -2.458}, "volume_above_measured_percent": 7.6}, {"method": "vdW-DF3-opt2", "program": "VASP 6.6.1", "values": {"formation energy": -2.465}, "volume_above_measured_percent": 0.4}], "meta-GGAs": [{"method": "LAK", "program": "VASP 6.6.1", "values": {"formation energy": -2.52}, "volume_above_measured_percent": 1.5}, {"method": "MS2", "program": "VASP 6.6.1", "values": {"formation energy": -2.364}, "volume_above_measured_percent": 0.0}, {"method": "r²SCAN", "program": "our DFT code", "values": {"formation energy": -2.5, "cohesive energy": 5.27}, "volume_above_measured_percent": -0.4, "vCPU_hours": 0.15, "longest_run": "Our DFT code, r²SCAN single point (20 atoms, 150 k-points): 52 s on 4 vCPUs (Intel Xeon)"}, {"method": "r²SCAN", "program": "VASP 6.6.1", "values": {"formation energy": -2.501, "cohesive energy": 5.25}, "volume_above_measured_percent": -0.4}, {"method": "r²SCAN+D3", "program": "our DFT code", "values": {"formation energy": -2.567}, "volume_above_measured_percent": -1.4, "vCPU_hours": 0.22, "longest_run": "Our DFT code, r²SCAN+D3 single point (20 atoms, 36 k-points, spin-polarised): 35 s on 4 vCPUs (Intel Xeon)"}, {"method": "r²SCAN+D4", "program": "our DFT code", "values": {"formation energy": -2.553}, "volume_above_measured_percent": -1.1, "vCPU_hours": 0.21, "longest_run": "Our DFT code, r²SCAN+D4 single point (20 atoms, 36 k-points, spin-polarised): 34 s on 4 vCPUs (Intel Xeon)"}, {"method": "r²SCAN+rVV10", "program": "our DFT code", "values": {"formation energy": -2.579, "cohesive energy": 5.42}, "volume_above_measured_percent": -1.2, "vCPU_hours": 0.2, "longest_run": "Our DFT code, r²SCAN+rVV10 single point (20 atoms, 36 k-points, spin-polarised): 24 s on 4 vCPUs (Intel Xeon)"}, {"method": "SCAN", "program": "VASP 6.6.1", "values": {"formation energy": -2.484}, "volume_above_measured_percent": -0.9}, {"method": "r²SCAN+rVV10, corrected for spin–orbit coupling", "program": "our DFT code", "structure_from": "r²SCAN+rVV10", "spin_orbit_shift_from": {"formation energy": "r²SCAN+rVV10+SOC in our DFT code"}, "values": {"formation energy": -2.574}, "vCPU_hours": 0.067, "longest_run": "Our DFT code, r²SCAN+rVV10+SOC single point with band energies (20 atoms, 24 k-points, bands at 13 k-points): 15 s on 16 vCPUs (Intel Xeon)"}, {"method": "r²SCAN, corrected for spin–orbit coupling", "program": "our DFT code", "structure_from": "r²SCAN", "spin_orbit_shift_from": {"formation energy": "r²SCAN+SOC in our DFT code"}, "values": {"formation energy": -2.495}, "vCPU_hours": 0.053, "longest_run": "Our DFT code, r²SCAN+SOC single point with band energies (20 atoms, 24 k-points, bands at 13 k-points): 12 s on 16 vCPUs (AMD EPYC)"}], "hybrid functionals": [{"method": "B3LYP", "program": "our DFT code", "values": {"formation energy": -2.367}, "volume_above_measured_percent": 1.9, "vCPU_hours": 0.54, "longest_run": "Our DFT code, r²SCAN single point (20 atoms, 150 k-points): 52 s on 4 vCPUs (Intel Xeon)"}, {"method": "HSE06", "program": "our DFT code", "values": {"formation energy": -2.298}, "volume_above_measured_percent": -0.7, "vCPU_hours": 0.78, "longest_run": "Our DFT code, HSE06 relaxation (20 atoms, 18 k-points, 4 steps): 72 s on 16 vCPUs (Intel Xeon)"}, {"method": "HSE06+D3", "program": "our DFT code", "values": {"formation energy": -2.454}, "volume_above_measured_percent": -3.2, "vCPU_hours": 0.58, "longest_run": "Our DFT code, HSE06+D3 relaxation (20 atoms, 18 k-points, 5 steps): 57 s on 16 vCPUs (Intel Xeon)"}, {"method": "HSEsol", "program": "our DFT code", "values": {"formation energy": -2.405}, "volume_above_measured_percent": -3.0, "vCPU_hours": 1.1, "longest_run": "Our DFT code, HSEsol relaxation (20 atoms, 18 k-points, 5 steps): 1.9 min on 16 vCPUs (Intel Xeon)"}, {"method": "PBE0", "program": "our DFT code", "values": {"formation energy": -2.316}, "volume_above_measured_percent": -0.8, "vCPU_hours": 0.6, "longest_run": "Our DFT code, r²SCAN single point (20 atoms, 150 k-points): 52 s on 4 vCPUs (Intel Xeon)"}, {"method": "r²SCAN0", "program": "our DFT code", "values": {"formation energy": -2.497}, "volume_above_measured_percent": -2.5, "vCPU_hours": 0.58, "longest_run": "Our DFT code, r²SCAN single point (20 atoms, 150 k-points): 52 s on 4 vCPUs (Intel Xeon)"}, {"method": "r²SCANh", "program": "our DFT code", "values": {"formation energy": -2.499}, "volume_above_measured_percent": -1.3, "vCPU_hours": 0.52, "longest_run": "Our DFT code, r²SCAN single point (20 atoms, 150 k-points): 52 s on 4 vCPUs (Intel Xeon)"}, {"method": "HSE06, corrected for spin–orbit coupling", "program": "our DFT code", "structure_from": "HSE06", "spin_orbit_shift_from": {"formation energy": "r²SCAN+SOC in our DFT code"}, "values": {"formation energy": -2.293}, "vCPU_hours": 1.0, "longest_run": "Our DFT code, HSE06+SOC single point with band energies (20 atoms, 3×3×3 k-mesh, bands at 1 k-point): 1.7 min on 32 vCPUs (AMD EPYC)"}]}, "without_a_value": [{"methods": ["AM05 in VASP"], "why": "It ran, and gave no value of this that we count. Its report says: Elemental O couldn't be calculated in AM05, so there is no formation energy."}, {"methods": ["revTPSS in VASP"], "why": "Our set-up doesn't run it."}, {"methods": ["OFR2 in VASP"], "why": "Our set-up doesn't run it."}]}